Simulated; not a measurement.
{"formula": "Rb3Sr2PaS6", "space_group": "C2/m", "property": "band gap", "method": {"name": "HSE06, without phonons or spin–orbit coupling, but for the values that name the coupling", "program": "our DFT code", "known_error": "In our three tests on gaps that end in an empty f level, HSE06 without spin–orbit coupling lay 0 to 1.1 eV above the measured optical gap."}, "notes": ["The change that spin–orbit coupling makes to the gap is from HSE06 made self-consistent with it.", "Coordinates of k are in the reciprocal axes of the conventional cell.", "The remaining notes are on the crystal's structure and ground state.", "Few compounds of Pa have been made, so a missing competing phase is likelier than usual."], "values": {"band_gap_eV": 3.46, "gap_type": "direct", "valence_top_at": "zone-boundary point k = (0, 1, 0.5)", "conduction_bottom_at": "zone-boundary point k = (0, 1, 0.5)", "least_direct_gap_eV": 3.46, "band_gap_with_spin_orbit_eV": 3.35, "least_direct_gap_with_spin_orbit_eV": 3.35}, "structure": {"cell": {"a": 7.363, "b": 12.728, "c": 7.955, "beta": 107.95}, "sites": [["Rb", "2a", 0, 0, 0], ["Rb", "4g", 0, 0.3261, 0], ["Sr", "4h", 0, 0.166, 0.5], ["Pa", "2d", 0, 0.5, 0.5], ["S", "4i", 0.2674, 0, 0.7009], ["S", "8j", 0.2169, 0.3493, 0.6988]], "relaxed_in": "r²SCAN+rVV10", "starting_structure": "a calculated one from the Alexandria database"}, "ground_state": {"method": "r²SCAN+rVV10", "program": "our DFT code", "energy_above_hull_meV_per_atom": 0, "band_gap_eV": 2.38, "band_gap_with_spin_orbit_eV": 2.26, "magnetic_order": "none"}, "repeats": [{"of": "relaxation and ground state", "report": ["VASP relaxed Rb₃Sr₂PaS₆ again in r²SCAN+rVV10, from our DFT code's structure but with its own starting spins, with VASP's own PAW files and energies of the elements. Our DFT code's values are in brackets.", "It has space group C2/m, with a = 7.365 Å (7.363 Å), b = 12.733 Å (12.728 Å), c = 7.960 Å (7.955 Å), β = 107.95° (107.95°), and no atom shifted by more than 0.002 Å within the cell.", "Formation energy: −2.013 eV per atom (−2.008).", "Volume: 29.59 Å³ per atom (29.55).", "Gap in HSE06: 3.52 eV (3.46).", "Gap in r²SCAN+rVV10: 2.38 eV (2.38).", "For the gap, VASP ran HSE06 on a coarse k-mesh. Its gap is corrected by the change in our DFT code's from that mesh to the ground state's, which is under 0.01 eV."], "run_times": {"this_calculation": ["The learned potential PET-OMat, finite-difference Hessian to precondition DFT's relaxation (12 atoms): 13 s on 4 vCPUs (AMD EPYC).", "Our DFT code, HSE06 single point with band energies (12 atoms, 8 k-points, bands at 1 k-point): 29 s on 16 vCPUs (AMD EPYC)."]}}], "run_times": {"this_property": ["Our DFT code, HSE06 single point with band energies, 2 runs (12 atoms): 52 s (18 k-points, bands at 1 k-point) and 97 s (3×3×3 k-mesh, bands at 7 k-points) on 16 vCPUs (AMD EPYC).", "Our DFT code, HSE06+SOC single point with band energies (12 atoms, 18 k-points, bands at 1 k-point): 7.0 min on 16 vCPUs (AMD EPYC).", "Together these used 2.5 vCPU-hours."]}}